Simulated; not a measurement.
{"formula": "Rb2AlF5", "space_group": "P4/mmm", "property": "band gap", "method": {"name": "HSE06, without phonons or spin–orbit coupling, but for the values that name the coupling", "program": "dft"}, "structure": {"cell": {"a": 6.199, "c": 3.752}, "sites": [["Rb", "2e", 0, 0.5, 0.5], ["Al", "1a", 0, 0, 0], ["F", "1b", 0, 0, 0.5], ["F", "4j", 0.2041, 0.2041, 0]], "relaxed_in": "r²SCAN", "starting_structure": "a calculated one, made by putting other elements into a structure from the Materials Project or the Crystallography Open Database and relaxing it with the learned potential PET-OMat"}, "values": {"band_gap_eV": 8.33, "gap_type": "indirect", "valence_top_at": "Z", "conduction_bottom_at": "Γ", "least_direct_gap_eV": 8.37, "least_direct_gap_at": "Γ", "band_gap_with_spin_orbit_eV": 8.33}, "ground_state": {"method": "r²SCAN", "program": "dft", "energy_above_hull_meV_per_atom": 0, "band_gap_eV": 7.15, "magnetic_order": "none"}, "notes_on_the_results": {"notes": ["Spin–orbit coupling doesn't change the gap in r²SCAN on this structure, and so is taken not to change HSE06's."], "on_the_method": {"known_error": "In our tests on 19 halides to which it gave over 6 eV, HSE06 was 2 eV narrower than the measured gap on average."}}, "run_times": {"this_property": ["HSE06 single point with band energies (8 atoms, 45 k-points, bands at 5 k-points): 12 s on 16 vCPUs (Intel Xeon Platinum 8375C).", "r²SCAN+SOC single point with band energies (8 atoms, 72 k-points, with a search for the band edges over many further k-points): 9 s on 16 vCPUs (Intel Xeon).", "Together these used 5.6 vCPU-minutes.", "Of these, the runs added for a study of the band edges with spin–orbit coupling (methods run: r²SCAN+SOC) used 2.4 vCPU-minutes.", "A calculation may also rest on runs that weren't added for it."]}}